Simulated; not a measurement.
{"material": "Pd2Sb", "space_group": "Cmc2_1 (36)", "method": "Plane-wave PAW DFT in our DFT code, on a perfect, fully ordered crystal, which may really be disordered, or stable only at another pressure or temperature. The main method, r²SCAN, relaxed it at 0 K within its space group, and searched its primitive cell for a lower electronic or magnetic state. Its Fermi surface is in r²SCAN, PBEsol, LAK (the meta-GGA of Lebeda, Aschebrock and Kümmel), HSE06 and r²SCAN with spin–orbit coupling, all from that structure and any moments, with no further search. Spin–orbit coupling is left out unless it's named. The interpolated bands were cut into sheets at a row of energies, for a thermal mean at 295 K, and Chambers's formula was summed over the electrons' semiclassical orbits on them, without magnetic breakdown. Except in any section on phonons, the scattering isn't calculated. Every state is assumed to have either the same mean free path λ or the same relaxation time, whose size then cancels from the weak-field Hall coefficient. In r²SCAN with spin–orbit coupling the sheets are the program's coarser ones, since the run with the usual ones failed. The Hall tensors for assumed scattering in r²SCAN with spin–orbit coupling, at 295 K, and any bands' parts of them, come instead from further runs, in which our own code summed the weak-field limit of Chambers's formula over the sheets' triangles, with no orbits. Those sheets were cut at the usual accuracy, though in r²SCAN with spin–orbit coupling without the program's optional refinement.", "definitions": "The Hall tensor R is that of E = (R B) × J, and is negative for electrons. Its mean is a third of its trace. The Hall density is 1/|eR|, from that mean, and counts the carriers only for a single round pocket. ρλ is the resistivity times an equal path, and its mean is that of the mean conductivity. The Hall mobility is the size of the mean R over the mean resistivity, so in an anisotropic metal it mixes directions. It's left out where the anisotropy is extreme, or puts it above the mobility for every choice of axes. The ballistic conductance is per area of the named plane. x lies along a, y in the plane of a and b, and z at right angles to both.", "tests": "Our tests, as shares of a Hall tensor's largest component (or of 0.5e-10 m³/C, if that is more), for assumed scattering: in the main method, finer meshes and sheets moved about 4,000 metals' tensors at 0 K by a median 0.3%, about one in 100 by over 10%, and the worst by 56%. Our own sum over the triangles stands in for the orbits where the usual sheets failed, where ρλ differs over tenfold between directions, or where the tensors at 0 and 295 K lie very far apart. In PBEsol, VASP with BoltzTraP2 repeated 131 cells of up to 8 atoms within a median 2.5% for equal paths and 5% for equal times, though a tenth were over about 20% off, and the worst 73%. The finer settings moved the mean transverse magnetoresistance at 100 T nm by a median 0.3% of itself and up to 20%, where it's over 0.001%. HSE06's k-mesh is twice as coarse as the others', and neither it nor the phonons' meshes were tested.", "lab_check": "Our Hall coefficients missed their lab check, which was fixed beforehand for equal paths. In 15 nonmagnetic compounds at room temperature, two of them silicides and none an aluminide, the main method's differed from the measured ones by a median 59%, with one sign wrong, and 5 of 14 elements' signs were wrong too. For equal times the compounds' differed by 57%, with no sign wrong. With the phonons' own scattering they differed by 39%, with no sign wrong, in the 14 that gave a value. Most of the measurements are of films or were read off figures, and three doubtful ones were left out. Other studies of three of our worst misses, which we looked for only afterwards, differ from those used by up to tenfold and lie nearer to ours, so these figures may overstate our errors up to twofold.", "series": ["The Pd–Sb system: Hall coefficients"], "doubts": ["Some of these results are doubtful; see the notes after them."], "with_the_phonons'_scattering": "Its phonons weren't calculated, so its stability is unchecked too.", "Hall_coefficient_at_295_K_for_assumed_scattering_1e-10_m3_C": {"r²SCAN": {"equal_mean_free_paths": {"field along a": -11.7, "field along b": 5.41, "field along c": 2.12, "mean": -1.39}, "equal_relaxation_times": {"field along a": -13.2, "field along b": 1.99, "field along c": -4.12, "mean": -5.1}}, "PBEsol": {"equal_mean_free_paths": {"field along a": -11.3, "field along b": 5.02, "field along c": 3.01, "mean": -1.09}, "equal_relaxation_times": {"field along a": -12.3, "field along b": 1.65, "field along c": -2.67, "mean": -4.44}}, "LAK": {"equal_mean_free_paths": {"field along a": -12.5, "field along b": 5.93, "field along c": 1.07, "mean": -1.82}, "equal_relaxation_times": {"field along a": -14.3, "field along b": 2.51, "field along c": -5.62, "mean": -5.8}}, "HSE06": {"equal_mean_free_paths": {"field along a": -13.4, "field along b": 5.12, "field along c": 0.135, "mean": -2.71}, "equal_relaxation_times": {"field along a": -15.1, "field along b": 3.07, "field along c": -6.08, "mean": -6.04}}, "r²SCAN with spin–orbit coupling": {"equal_mean_free_paths": {"field along a": -11.9, "field along b": 5.51, "field along c": 0.899, "mean": -1.82}, "equal_relaxation_times": {"field along a": -13.5, "field along b": 1.76, "field along c": -4.9, "mean": -5.55}}}, "its_mean_for_equal_paths": {"sign": "All 5 methods with a value have it negative, though they share that assumption.", "range_across_methods_1e-10_m3_C": 1.62, "as_percent_of_their_mean_size": 92.0}, "from_that_mean": {"r²SCAN": {"sign": "as of electrons", "Hall_density_1e22_per_cm3": 4.49, "Hall_density_per_atom": 0.791, "Hall_mobility_for_each_nm_of_path_cm2_V_s": 0.5}, "LAK": {"sign": "as of electrons", "Hall_density_1e22_per_cm3": 3.43, "Hall_density_per_atom": 0.603, "Hall_mobility_for_each_nm_of_path_cm2_V_s": 0.646}, "HSE06": {"sign": "as of electrons", "Hall_density_1e22_per_cm3": 2.3, "Hall_density_per_atom": 0.405, "Hall_mobility_for_each_nm_of_path_cm2_V_s": 0.923}, "r²SCAN with spin–orbit coupling": {"sign": "as of electrons", "Hall_density_1e22_per_cm3": 3.43, "Hall_density_per_atom": 0.603, "Hall_mobility_for_each_nm_of_path_cm2_V_s": 0.641}}, "by_band_in_r²SCAN_for_equal_paths": {"about": "The bands near the Fermi level, upwards in energy, but for those with next to no part. Two that a screw axis sticks together on a face of the zone count as one.", "bands": [{"percent_of_the_conductivity": 0.0, "part_of_the_mean_Hall_coefficient_1e-10_m3_C": 0.008}, {"percent_of_the_conductivity": 43.1, "part_of_the_mean_Hall_coefficient_1e-10_m3_C": 10.9}, {"percent_of_the_conductivity": 56.9, "part_of_the_mean_Hall_coefficient_1e-10_m3_C": -12.3}]}, "magnetoresistance": {"about": "The rise of the resistivity in a field, in % and to no finer than 0.001, for equal paths. It depends only on the field times the path. A mean is over fields and currents along x, y and z. These values have no lab check.", "transverse_mean": {"r²SCAN": {"100 T nm": 2.7, "1000 T nm": 89.0}, "PBEsol": {"100 T nm": 2.6, "1000 T nm": 86.0}, "LAK": {"100 T nm": 2.7, "1000 T nm": 92.0}, "HSE06": {"100 T nm": 2.5, "1000 T nm": 93.0}, "r²SCAN with spin–orbit coupling": {"100 T nm": 2.7, "1000 T nm": 89.0}}, "longitudinal_mean": {"r²SCAN": {"100 T nm": 1.1, "1000 T nm": 20.0}, "PBEsol": {"100 T nm": 1.0, "1000 T nm": 20.0}, "LAK": {"100 T nm": 1.1, "1000 T nm": 20.0}, "HSE06": {"100 T nm": 1.0, "1000 T nm": 19.0}, "r²SCAN with spin–orbit coupling": {"100 T nm": 1.0, "1000 T nm": 19.0}}, "in_r²SCAN_at_100_T_nm": {"field along x": {"current along x": 1.1, "current along y": 2.4, "current along z": 2.3}, "field along y": {"current along x": 2.6, "current along y": 1.1, "current along z": 2.0}, "field along z": {"current along x": 3.4, "current along y": 3.2, "current along z": 1.0}}}, "Fermi_surface": {"r²SCAN": {"rho_lambda_1e-16_ohm_m2": {"along a": 25.5, "along b": 28.0, "along c": 30.2, "mean": 27.8}, "mean_speed_1e5_m_s": 5.6, "ballistic_conductance_1e15_S_m2": {"(001)": 0.257, "(100)": 0.284, "(010)": 0.26, "(110)": 0.284, "(101)": 0.279, "(011)": 0.261, "(111)": 0.279}}, "PBEsol": {"rho_lambda_1e-16_ohm_m2": {"along a": 25.2, "along b": 28.0, "along c": 30.0, "mean": 27.6}, "mean_speed_1e5_m_s": 5.35, "ballistic_conductance_1e15_S_m2": {"(001)": 0.258, "(100)": 0.287, "(010)": 0.261, "(110)": 0.286, "(101)": 0.282, "(011)": 0.262, "(111)": 0.281}}, "LAK": {"rho_lambda_1e-16_ohm_m2": {"along a": 25.6, "along b": 28.6, "along c": 30.8, "mean": 28.2}, "mean_speed_1e5_m_s": 5.59, "ballistic_conductance_1e15_S_m2": {"(001)": 0.253, "(100)": 0.282, "(010)": 0.256, "(110)": 0.282, "(101)": 0.275, "(011)": 0.256, "(111)": 0.275}}, "HSE06": {"rho_lambda_1e-16_ohm_m2": {"along a": 26.8, "along b": 29.4, "along c": 32.5, "mean": 29.4}, "mean_speed_1e5_m_s": 6.38, "ballistic_conductance_1e15_S_m2": {"(001)": 0.241, "(100)": 0.269, "(010)": 0.246, "(110)": 0.269, "(101)": 0.263, "(011)": 0.244, "(111)": 0.263}}, "r²SCAN with spin–orbit coupling": {"rho_lambda_1e-16_ohm_m2": {"along a": 25.7, "along b": 28.7, "along c": 31.2, "mean": 28.4}, "mean_speed_1e5_m_s": 5.46, "ballistic_conductance_1e15_S_m2": {"(001)": 0.248, "(100)": 0.28, "(010)": 0.254, "(110)": 0.28, "(101)": 0.274, "(011)": 0.253, "(111)": 0.274}}}, "at_0_K": {"Hall_coefficient_1e-10_m3_C": {"r²SCAN": {"equal_mean_free_paths": {"field along a": -12.6, "field along b": 4.59, "field along c": 2.4, "mean": -1.88}, "equal_relaxation_times": {"field along a": -13.7, "field along b": 1.59, "field along c": -4.86, "mean": -5.66}}}, "largest_change_of_a_component_with_finer_meshes_and_sheets_in_r²SCAN": {"equal_mean_free_paths": {"1e-10_m3_C": 0.013, "percent_of_the_largest_component": 0.1}, "equal_relaxation_times": {"1e-10_m3_C": 0.015, "percent_of_the_largest_component": 0.1}}}, "copper_calculated_likewise": {"Hall_coefficient_at_295_K_1e-10_m3_C": {"with_the_phonons'_scattering": {"r²SCAN": -0.399, "PBEsol": -0.389, "RPBE": -0.477}, "equal_mean_free_paths": {"r²SCAN": -0.357, "PBEsol": -0.358, "LAK": -0.35, "HSE06": -0.375}, "equal_relaxation_times": {"r²SCAN": -0.452, "PBEsol": -0.453, "LAK": -0.444, "HSE06": -0.472}}, "transverse_magnetoresistance_at_100_T_nm_percent": {"r²SCAN": 0.027, "PBEsol": 0.027, "LAK": 0.027, "HSE06": 0.028}}, "structure_in_r²SCAN": {"conventional_cell": {"lengths_A": [3.4534, 17.5548, 6.9638], "angles_deg": [90.0, 90.0, 90.0]}, "primitive_vectors_A": [[1.7267, -8.7774, 0.0], [1.7267, 8.7774, 0.0], [0.0, 0.0, 6.9638]], "fractional_sites": [["Pd", 0.9617, 0.0383, 0.9997], ["Pd", 0.0383, 0.9617, 0.4997], ["Pd", 0.8247, 0.1753, 0.3972], ["Pd", 0.1753, 0.8247, 0.8972], ["Pd", 0.6702, 0.3298, 0.5508], ["Pd", 0.3298, 0.6702, 0.0508], ["Pd", 0.5865, 0.4135, 0.1771], ["Pd", 0.4135, 0.5865, 0.6771], ["Sb", 0.7952, 0.2048, 0.7768], ["Sb", 0.2048, 0.7952, 0.2768], ["Sb", 0.5574, 0.4426, 0.8059], ["Sb", 0.4426, 0.5574, 0.3059]]}, "notes_on_the_results": {"doubts": ["For a field along at least one axis, the Hall coefficient's sign depends on the scattering.", "In r²SCAN its bands' parts of the mean Hall coefficient for equal paths nearly cancel, so unequal scattering could change even its sign."]}, "run_times": ["r²SCAN relaxation of the crystal, with a search for lower electronic states, in our DFT code (12 atoms): 955 s on 32 vCPUs (Intel Xeon).", "r²SCAN Fermi sheets at 295 K, with their orbits in a magnetic field, in our DFT code (12 atoms): 370 s on 16 vCPUs (Intel Xeon).", "r²SCAN Fermi sheets at 0 K, with their orbits in a magnetic field, in our DFT code, 2 runs (12 atoms): 62 to 166 s each on 16 vCPUs (AMD EPYC).", "PBEsol Fermi sheets at 295 K, with their orbits in a magnetic field, in our DFT code (12 atoms): 302 s on 16 vCPUs (Intel Xeon).", "LAK Fermi sheets at 295 K, with their orbits in a magnetic field, in our DFT code (12 atoms): 337 s on 16 vCPUs (Intel Xeon).", "HSE06 Fermi sheets at 295 K, with their orbits in a magnetic field, in our DFT code (12 atoms): 585 s on 16 vCPUs (AMD EPYC).", "r²SCAN with spin–orbit coupling Fermi sheets at 295 K, with their orbits in a magnetic field, in our DFT code, in which at least one calculation stopped for want of memory: 594 s on 16 vCPUs (AMD EPYC).", "r²SCAN with spin–orbit coupling Fermi sheets at 295 K, with their orbits in a magnetic field, in our DFT code (12 atoms): 880 s on 16 vCPUs (Intel Xeon).", "r²SCAN with spin–orbit coupling Fermi sheets at 295 K, for the sum over their triangles, in our DFT code (12 atoms): 720 s on 16 vCPUs (Intel Xeon)."]}